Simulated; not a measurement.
{"formula": "CrRh", "space_group": "C2/m", "property": "magnetic ordering temperature, exchange couplings and magnons", "method": {"name": "r²SCAN linear response, with a classical Monte Carlo", "program": "The DFT code and UppASD 6.0.2"}, "notes": ["These values belong to the calculated collinear order, which may well not be the real one, and another order would have others.", "The spins are turned slightly, with all the electrons free to relax, and the energy is mapped on E = −Σ J e·e over pairs of unit vectors, so a positive J favours parallel spins.", "The Curie–Weiss temperature is much rougher than an ordering temperature, and can have the wrong sign where couplings compete.", "A coupling's neighbours are the number of such pairs that an atom of its first site has, on average.", "The remaining notes are on the crystal's structure and ground state.", "r²SCAN can give a metal moments that are too large, or that the real one lacks, and can choose the wrong order.", "r²SCAN's large moments on Cr made several metals' volumes over 5% too large in our tests."], "caution": "Some of these results are doubtful; see the notes after them.", "structure": {"cell": {"a": 9.741, "b": 2.713, "c": 4.635, "beta": 117.26}, "sites": [["Cr", "4i", 0.1226, 0, 0.2861], ["Rh", "4i", 0.3728, 0, 0.21]], "relaxed_in": "r²SCAN", "starting_structure": "a calculated one from the Alexandria database"}, "values": {"neel_temperature_K": 827, "mean_field_temperature_K": 1460, "curie_weiss_temperature_K": -1880, "model_keeps_the_order": true, "magnon_bandwidth_meV": 400, "fastest_magnon_speed_km_per_s": 110, "slowest_magnon_speed_km_per_s": 87, "mean_spins_with_what_they_induce_μB": {"Cr": 2.9}, "chief_couplings": [{"pair": "Cr–Cr", "distance_Å": 2.63, "neighbours": 1, "spins": "opposed", "J_meV": -98.8}, {"pair": "Cr–Cr", "distance_Å": 2.72, "neighbours": 1, "spins": "opposed", "J_meV": -128.6}, {"pair": "Cr–Cr", "distance_Å": 2.72, "neighbours": 2, "spins": "opposed", "J_meV": -90.5}, {"pair": "Cr–Cr", "distance_Å": 2.72, "neighbours": 1, "spins": "parallel", "J_meV": -53.8}, {"pair": "Cr–Cr", "distance_Å": 3.74, "neighbours": 1, "spins": "parallel", "J_meV": -22.0}, {"pair": "Cr–Cr", "distance_Å": 3.78, "neighbours": 1, "spins": "parallel", "J_meV": -5.1}, {"pair": "Cr–Cr", "distance_Å": 3.78, "neighbours": 1, "spins": "parallel", "J_meV": -3.4}, {"pair": "Cr–Cr", "distance_Å": 4.59, "neighbours": 1, "spins": "parallel", "J_meV": -16.7}, {"pair": "Cr–Cr", "distance_Å": 4.59, "neighbours": 1, "spins": "opposed", "J_meV": -9.9}, {"pair": "Cr–Cr", "distance_Å": 4.63, "neighbours": 2, "spins": "opposed", "J_meV": -16.2}, {"pair": "Cr–Cr", "distance_Å": 5.06, "neighbours": 2, "spins": "parallel", "J_meV": 18.9}, {"pair": "Cr–Cr", "distance_Å": 5.06, "neighbours": 2, "spins": "opposed", "J_meV": -5.9}, {"pair": "Cr–Cr", "distance_Å": 5.37, "neighbours": 2, "spins": "parallel", "J_meV": 20.6}, {"pair": "Cr–Cr", "distance_Å": 5.37, "neighbours": 2, "spins": "parallel", "J_meV": 12.4}]}, "ground_state": {"method": "r²SCAN", "program": "dft", "energy_above_hull_meV_per_atom": null, "magnetic_order": "antiferromagnetic"}, "notes_on_the_results": {"notes": ["In this calculation it is a metal.", "All of one atom's couplings add up to: Cr +485 meV. In such a sum each counts as positive where it favours this order. The model fades them out between 12 and 24 Å, and each sum is of the faded ones, though the chief couplings are given whole. Pairs that the crystal's symmetry relates have different couplings in this order, which no Heisenberg model on a rigid lattice would give. One cause may be that the order strains the cell, so that the pairs' lengths differ from those listed by up to 0.10 Å. The couplings are therefore averaged for all but the magnons, and then add up to: Cr +377 meV. In the model, parallel spins lie 431 meV per spin above this order, with the structure held.", "In the model this order is stable against every small turn, so no spiral, canting or other order lies lower.", "Couplings that oppose this order cancel 37% of those that favour it. The Monte Carlo's figure is sensitive to errors in that share.", "The magnons are from linear spin-wave theory without anisotropy. The higher magnons would be broadened by the electrons' spin flips.", "The response is on a k-mesh of 810 points, with a smearing of 0.1 eV.", "A metal's distant couplings converge slowly. In our test on 142 metals of up to 16 atoms, by the force theorem, a k-mesh 1.5 times as fine, with the couplings faded out by 36 Å, changed the mean-field temperature by a median 1%. It changed those stiffnesses and magnon speeds that we would give as values by a median 3%, and one in ten by over 14%, and it reversed the order's stability against small turns in 9 of the metals.", "The remaining notes are on the crystal's structure and ground state.", "The energy above the hull isn't given, since it didn't pass our checks.", "In its magnetic order, a distortion strains the crystal by up to 0.6% and shifts atoms by up to 0.06 Å, which is averaged out in the structure that is given."]}, "run_times": {"this_property": ["r²SCAN single point (8 atoms, 150 k-points, spin-polarised, light settings): 14 s on 4 vCPUs (Intel Xeon).", "r²SCAN single point with exchange couplings (8 atoms, 810 k-points, spin-polarised): 20 min on 16 vCPUs (Intel Xeon).", "UppASD, classical Heisenberg Monte Carlo temperature scan with the model's ground state and spin waves (4 spins and 4,242 couplings per cell, supercells of some thousands of spins): 7.2 min on 4 vCPUs (AMD EPYC).", "Together these used 5.9 vCPU-hours."]}}